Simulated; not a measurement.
{"formula": "La2MgIr3Sn4", "space_group": "P-4m2", "property": "optical response and colour of a metal", "method": {"name": "r²SCAN", "program": "dft", "known_error": "In our tests on 21 metals, its reflectance near 633 nm missed the measured one by 4 percentage points in the median, but by 19 to 28 in copper, TiN and AuAl₂, and in an earlier test by 38 in VN."}, "notes": ["The spectrum is that of independent particles, without local fields or spin–orbit coupling. The free electrons' damping isn't calculated, but taken as 0.1 eV. The transitions between bands are smeared by 0.1 eV, and their lifetimes, which would smooth peaks and dips, are left out.", "A reflectance is a flat surface's at normal incidence, and the colour is that of its mirror reflection in daylight. They and ε are means over polarisations. The film is free-standing and has that mean ε, and the sunlight is AM1.5G. The sphere is far smaller than the wavelength, and a value for a range is a mean over photon energy.", "r²SCAN misplaces the f levels of La, so the transitions from or to them are unreliable.", "The lowest plasmon is taken as the first energy at which ε₁ rises through zero with an ε₂ under 2, or under 5 if that zero is sharp. The strongest peak of energy loss can lie far higher. Over 8 eV ε₁ often grazes zero, so the plasmon can be many eV wide, and another zero could have counted. Its energy hasn't been tested against measurement."], "structure": {"cell": {"a": 4.499, "c": 11.241}, "sites": [["La", "2g", 0, 0.5, 0.2607], ["Mg", "1a", 0, 0, 0], ["Ir", "1b", 0.5, 0.5, 0], ["Ir", "2g", 0, 0.5, 0.627], ["Sn", "1c", 0.5, 0.5, 0.5], ["Sn", "1d", 0, 0, 0.5], ["Sn", "2g", 0, 0.5, 0.8589]], "relaxed_in": "r²SCAN", "starting_structure": "a calculated one from the Alexandria database"}, "values": {"unscreened_plasma_energy_of_free_electrons_eV": 3.73, "least_unscreened_plasma_energy_over_polarisations_eV": 1.96, "polarisation_of_plasmon_and_onset": "across c", "lowest_plasmon_eV": 14.11, "interband_onset_eV": null, "reflectance_percent": {"450 nm": 39, "550 nm": 44, "633 nm": 45, "650 nm": 46}, "permittivity_at_633_nm": {"ε1": 0.05, "ε2": 12}, "interband_ε2": {"0.5 eV": 56, "0.75 eV": 45, "1 eV": 29, "1.25 eV": 23, "1.5 eV": 15, "2 eV": 12, "3 eV": 10, "5 eV": 9.5}, "colour_CIELAB": {"L*": 72, "a*": -1, "b*": 5, "C*": 5}, "sunlight_absorbed_by_an_opaque_piece_percent": 45, "daylight_through_a_10_nm_film_percent": 36, "width_of_hyperbolic_range_eV": 0.0, "absorption_of_a_small_sphere_in_water_um2_per_um3": {"400 to 700 nm": 20, "700 to 1350 nm": 7.8}, "mean_interband_ε2_from_800_to_2500_nm": 33}, "ground_state": {"method": "r²SCAN", "program": "dft", "energy_above_hull_meV_per_atom": 64, "magnetic_order": "none"}, "notes_on_the_results": {"notes": ["The free electrons' plasma energy is 3.73 eV (4.4 across c and 2.0 along c). The plasmon is given for light polarised across c, where the crystal conducts best. That polarisation's ε₁ first rises through zero at 1.86 eV, but with an ε₂ of 12 that is too damped to count as a plasmon. The lowest zero that is sharp, or has little loss, is the plasmon at 14.11 eV.", "For light polarised across c, the ε₂ of the transitions between bands is already over 1 at 0.3 eV, the lowest energy that is looked at, so no onset is given. A clear window, in which it stays under 1 just above the plasmon, is looked for only where the plasmon lies under 5 eV.", "The absorption of a small sphere of it in water has no strong, clear peak between 0.5 and 5 eV, but rises to 49 μm² per μm³ by 5 eV. The sphere's plasmon needs ε₁ near −3.5 and a small ε₂.", "From 5.47 eV to 6.45 eV, ε₁ is negative for one polarisation and positive for another, and that is the widest of several such stretches. But to count as hyperbolic it has to be larger in size than ε₂ in both, and no such range is 0.05 eV wide. Within that stretch it comes nearest at 5.80 eV, where ε is 0.92 + 7.1i across c and −1.3 + 6.5i along c."]}, "run_times": {"this_property": ["r²SCAN single point with independent-particle optics (10 atoms, 256 k-points, 128-point k-mesh for the optics, 177 bands, k·p interpolation between the k-points): 2.1 min on 4 vCPUs (AMD EPYC)."]}}